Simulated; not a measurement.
{"formula": "TlPbBiCl6", "space_group": "P-31c", "property": "electric field gradients and quadrupole couplings", "method": {"name": "r²SCAN+rVV10", "program": "dft", "known_error": "In our tests on 74 crystals, 83 quadrupole couplings of various elements lay typically 10% from the measured ones, and within 25% four times in five, though small ones can be far off."}, "notes": ["The gradients are for atoms at rest. Vzz is the tensor's principal value of largest size. A coupling is the size of eQVzz/h, for the isotope's tabulated quadrupole moment Q (Stone, IAEA, INDC(NDS)-0833, 2021, and for Bi arXiv:2503.19488). The gradients are calculated with harder PAW data than usual, which can change the gradients at elements other than Bi by about a tenth.", "Spin–orbit coupling is left out, which can move the gradients at and beside Tl, Pb and Bi. In our tests it moved some heavy elements' by next to nothing, and Bi's in Bi₂Se₃ by over half.", "The remaining notes are on the crystal's structure and ground state.", "Without spin–orbit coupling, the gap in r²SCAN+rVV10 of a compound of Pb, Bi or Po can be far wider than the real one, as it is in PbTe and Bi₂Te₃.", "With spin–orbit coupling a gap in r²SCAN+rVV10 is usually too narrow, so it needn't be nearer the real one than the gap without."], "caution": "Some of these results are doubtful; see the notes after them.", "structure": {"cell": {"a": 7.323, "c": 12.894}, "sites": [["Tl", "2b", 0, 0, 0], ["Pb", "2c", "1/3", "2/3", 0.25], ["Bi", "2d", "2/3", "1/3", 0.25], ["Cl", "12i", 0.018, 0.3763, 0.6281]], "relaxed_in": "r²SCAN+rVV10", "starting_structure": "a calculated one from the Alexandria database"}, "values": {"sites": {"Tl": {"Vzz_1e21_V_per_m2": 2.27, "asymmetry": 0.0}, "Pb": {"Vzz_1e21_V_per_m2": 5.4, "asymmetry": 0.0}, "Bi": {"Vzz_1e21_V_per_m2": 2.31, "asymmetry": 0.0, "Vzz_axis": "along c", "isotope": "209Bi", "quadrupole_coupling_size_MHz": 23.6, "highest_NQR_line_MHz": 3.93}, "Cl": {"Vzz_1e21_V_per_m2": -7.63, "asymmetry": 0.92, "isotope": "35Cl", "quadrupole_coupling_size_MHz": 15.1, "highest_NQR_line_MHz": 8.54}}}, "ground_state": {"method": "r²SCAN+rVV10", "program": "dft", "energy_above_hull_meV_per_atom": 60, "magnetic_order": "none"}, "notes_on_the_results": {"notes": ["By Löwdin's projections, Bi's p orbital along the axis of Vzz holds 0.59 electrons, and the two across it 0.61 each on average. These counts move charge from anions to cations, so they compare only between sites with like neighbours, and to about 0.03 electron. In our tests an imbalance of under 0.2 electron followed the gradient poorly.", "Where the asymmetry is near 1, Vzz's sign and axis say little."]}, "run_times": {"this_property": ["r²SCAN+rVV10 single point with electric field gradients (18 atoms, 75 k-points, 800 eV cutoff): 12 s on 16 vCPUs (AMD EPYC).", "r²SCAN+rVV10 single point (18 atoms, 75 k-points): 7 s on 16 vCPUs (AMD EPYC).", "Together these used 5.1 vCPU-minutes."]}}